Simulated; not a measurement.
{"formula": "LiTa3O8", "space_group": "C2/c", "property": "surface energy and band edges", "of": {"face": "(2 2 -1)", "termination": "O, with O at 0.22 Å, 2 O at 0.37 Å, O at 0.53 Å, O at 0.73 Å and LiTa3 at 1.09 Å beneath it as cut"}, "method": {"name": "r²SCAN on a slab, with HSE06 for the band edges that are marked so", "program": "dft", "known_error": "In our tests on ten faces, ionisation energies were on average 0.4 eV off in HSE06 and 0.8 in r²SCAN, and up to 1.1 and 1.7 too low (MgO), and seven faces' affinities 0.3 and 0.4 eV off on average, and up to 0.9 and 1.2; the surface energy is untested."}, "notes": ["The band edges are the crystal's own, and leave out the face's states in the gap.", "The cut breaks 8.7 Ta–O (1.90 to 2.08 Å) and 4.3 Li–O (2.09 to 2.38 Å) bonds per nm², for the two new faces together.", "The slab is bare and stoichiometric. A learned potential (PET-OMat) chose its cut and starting positions, from which r²SCAN relaxed it, with its middle held. A reconstruction may have been missed.", "The values leave out spin–orbit coupling.", "The remaining notes are on the crystal's structure and ground state.", "In a wide-gap oxide of Ti, V, Nb, Ta, Mo or W, the gap in r²SCAN is typically 0 to 15% below the measured edge of absorption, by our tests."], "caution": "The crystal's structure or ground state is in some doubt; see the notes after the results.", "structure": {"cell": {"a": 9.429, "b": 11.566, "c": 5.045, "beta": 90.94}, "sites": [["Li", "4e", 0, 0.1572, 0.25], ["Ta", "4e", 0, 0.6692, 0.25], ["Ta", "8f", 0.2406, 0.0868, 0.7463], ["O", "8f", 0.1166, 0.3219, 0.0754], ["O", "8f", 0.1167, 0.1969, 0.6048], ["O", "8f", 0.1325, 0.4365, 0.5817], ["O", "8f", 0.1461, 0.0491, 0.064]], "relaxed_in": "r²SCAN", "starting_structure": "a measured one from the Crystallography Open Database", "slab": {"atoms": 144, "thickness_A": 17.9, "surface_cell": {"a": 7.46, "b": 12.49, "gamma": 97.4}}}, "values": {"surface_energy_J_per_m2": 1.04, "ionisation_energy_eV": 8.01, "electron_affinity_eV": 4.08, "ionisation_energy_hse06_eV": 8.78, "electron_affinity_hse06_eV": 3.8, "gap_at_face_eV": 3.49, "filled_surface_states_above_valence_top_eV": 0.44, "tensile_surface_stress_averaged_over_directions_N_per_m": 1.2, "outer_atoms_move_out_from_slab_middle_A": {"O": -0.09}}, "ground_state": {"method": "r²SCAN", "program": "dft", "energy_above_hull_meV_per_atom": 0, "magnetic_order": "none"}, "notes_on_the_results": {"notes": ["Relaxing forms new Li–O bonds of 1.96 Å in place of severed ones.", "The remaining notes are on the crystal's structure and ground state.", "The crystal's relaxation moved far from the starting structure."]}, "run_times": {"this_property": ["The learned potential PET-OMat, first guess at the structure, which DFT may not use (24 atoms): 7 s on 4 vCPUs (AMD EPYC).", "The learned potential PET-OMat, screening and relaxations of candidate slabs, 4 runs: from 3.0 min (at most 128 atoms, 1 face) to 9.3 min (at most 128 atoms, 13 faces) on 16 vCPUs (AMD EPYC), summing to 25 min.", "r²SCAN relaxation in a fixed cell, 8 runs (cell with vacuum): from 26 s (48 atoms, 8 k-points, 7 steps) to 2.2 min (144 atoms, 6 k-points, 9 steps) on 16 vCPUs (AMD EPYC), summing to 7.0 min.", "r²SCAN single point, 10 runs (cell with vacuum): from 12 s (48 atoms, 6 k-points) to 61 s (144 atoms, 6 k-points) on 16 vCPUs (AMD EPYC), summing to 4.2 min.", "r²SCAN single point, 5 runs: from 21 s (24 atoms, 54 k-points) to 36 s (48 atoms, 6 k-points, cell with vacuum) on 4 vCPUs (AMD EPYC), summing to 2.2 min.", "r²SCAN single point with band energies, 4 runs (cell with vacuum): from 45 s (72 atoms, 12 k-points, bands at 22 k-points) to 2.3 min (144 atoms, 6 k-points, bands at 17 k-points) on 16 vCPUs (AMD EPYC), summing to 4.8 min.", "r²SCAN single point with band energies, 2 runs (24 atoms, bands at 1 k-point): 10 s (24 k-points) and 12 s (30 k-points) on 4 vCPUs (AMD EPYC).", "HSE06 single point with band energies (24 atoms, 24 k-points, bands at 3 k-points): 33 s on 16 vCPUs (AMD EPYC).", "HSE06 single point, 3 runs (48 atoms, 6 k-points, cell with vacuum): 5.2 to 7.6 min each on 16 vCPUs (AMD EPYC), summing to 19 min.", "HSE06 single point (96 atoms, 2 k-points, cell with vacuum): 14 min on 32 vCPUs (AMD EPYC).", "Together these used 23 vCPU-hours.", "These runs were for 4 cuts of its faces together."]}}